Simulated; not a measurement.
{"formula": "Fe2Si", "space_group": "P-3m1", "property": "pair of antisites", "of": {"defect": "Fe and Si on each other's sites", "charge": 0}, "method": {"name": "r²SCAN supercell, relaxed in a fixed cell", "program": "dft", "known_error": "It wasn't checked against measurement; in seven tests a larger cell changed it by up to 0.34 eV, and may change it by more where the two atoms aren't neighbours or leave their sites."}, "notes": ["Those differ slightly, which adds to the error of any difference between the runs, and can by itself fail a check.", "Two nearby atoms of unlike elements, from among Fe and Si, were exchanged in an antiferromagnetic supercell of 84 atoms that repeats every 10.3 Å, and all atoms were relaxed in the fixed cell.", "An element's sites are numbered in the order in which the structure lists them.", "The remaining notes are on the crystal's structure and ground state.", "r²SCAN puts the magnetic metals Cr, Fe and Co too low in energy beside many of their compounds, so one that has been made can seem unstable, most of all where that element is among its competing phases.", "r²SCAN can give a metal moments that are too large, or that the real one lacks, and can choose the wrong order."], "values": {"energy_to_exchange_two_nearby_atoms_eV": 0.74}, "structure": {"cell": {"a": 3.898, "c": 4.813}, "sites": [["Fe", "1a", 0, 0, 0], ["Fe", "1b", 0, 0, 0.5], ["Fe", "2d", "1/3", "2/3", 0.1789], ["Si", "2d", "1/3", "2/3", 0.6797]], "relaxed_in": "r²SCAN", "starting_structure": "a calculated one from the Materials Project"}, "ground_state": {"method": "r²SCAN", "program": "dft", "energy_above_hull_meV_per_atom": 28, "magnetic_order": "antiferromagnetic"}, "notes_on_the_results": {"notes": ["The cheapest pair is Fe1–Si (2.73 Å), whose exchange takes 0.74 eV.", "The mean distance to the atoms that were nearest to each site goes from 2.41 to 2.38 Å with Si on Fe1's site (8 Fe) and from 2.39 to 2.41 Å with Fe on Si's site (8 Fe).", "The exchanged atoms' moments: Fe +2.8 μB, against +2.8 on its own site. Each is counted in a sphere whose size follows the atom's shortest bond, so part of a change can come from that. It has a net moment of 0.23 μB.", "A learned potential (PET-OMat) gave DFT its first guess, and found no other low minimum by pushing the atoms around this pair, leaving aside any in which it goes back. Further pairs were relaxed only with that potential, which puts Fe3–Si (2.40 Å), Fe3–Si (2.35 Å) and Fe2–Si (2.41 Å) higher, though it can misrank them."]}, "run_times": {"this_property": ["The learned potential PET-OMat, relaxations of a supercell with an antisite pair (84 atoms, 4 defect positions): 28 s on 16 vCPUs (AMD EPYC).", "r²SCAN relaxation in a fixed cell, 2 runs (84 atoms, 3×3×3 k-mesh, spin-polarised, 4 steps): 5.1 to 5.2 min each on 16 vCPUs (AMD EPYC).", "r²SCAN single point (84 atoms, 3×3×3 k-mesh, spin-polarised): 37 min on 16 vCPUs (AMD EPYC).", "r²SCAN single point (84 atoms, 180 k-points, spin-polarised): 2.4 h on 32 vCPUs (Intel Xeon).", "r²SCAN single point, 2 runs (12 atoms, spin-polarised): 14 s (189 k-points) and 83 s (1,260 k-points) on 16 vCPUs (AMD EPYC).", "Together these used 91 vCPU-hours.", "Its runs, timed or not, include those on the perfect crystal."]}}